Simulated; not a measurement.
{"formula": "NaCu2NbS4", "space_group": "Ama2", "property": "large polarons", "method": {"name": "r²SCAN, by Fröhlich's model and Feynman's solution of it, from the band masses, the Born charges and the vibrations at Γ", "program": "dft", "known_error": "In our tests on six simple semiconductors and halides, the electrons' coupling lay within 20% of the value that follows from measurements in five (listed by Devreese, arXiv:cond-mat/0004497) and was half of it in CuCl (whose measured phonon we took from memory), and holes, edges of d or f bands and compounds of Pb, Bi or Po weren't tested."}, "notes": ["Masses are in electron masses, at the polar phonons' energy from each band edge, and α is the Fröhlich coupling. The model leaves out short-range forces, which can trap a carrier whatever its α.", "Here k is in the reciprocal vectors of the cell that is given.", "The remaining notes are on the crystal's structure and ground state.", "r²SCAN puts Cu's and Ag's filled d levels too high, so such a compound's gap is typically 0.6 to 1.1 eV too narrow, and can close."], "caution": "Some of these results are doubtful; see the notes after them.", "values": {"electron_frohlich_coupling": null, "electron_polaron_binding_meV": null, "electron_polaron_mass_m_e": null, "hole_frohlich_coupling": null, "hole_polaron_binding_meV": null, "hole_polaron_mass_m_e": null, "mean_longitudinal_polar_phonon_meV": null}, "structure": {"cell": {"a": 7.528, "b": 18.346, "c": 5.541}, "sites": [["Na", "4b", 0.25, 0.1707, 0], ["Cu", "4a", 0, 0, 0.0819], ["Cu", "4b", 0.25, 0.3971, 0.0678], ["Nb", "4b", 0.25, 0.3895, 0.5658], ["S", "4b", 0.25, 0.2934, 0.3071], ["S", "4b", 0.25, 0.4958, 0.3329], ["S", "8c", 0.0046, 0.3961, 0.8148]], "relaxed_in": "r²SCAN", "starting_structure": "a measured one from the Crystallography Open Database"}, "ground_state": {"method": "r²SCAN", "program": "dft", "energy_above_hull_meV_per_atom": 24, "magnetic_order": "none"}, "notes_on_the_results": {"notes": ["A polar vibration is so soft that the coupling depends on small errors in the forces. The lowest polar one lies at 8 cm⁻¹, and its kinetic energy is 59% S, 20% Na and 19% Cu. Adding (2.5 meV)² to the square of each vibration's energy changes the coupling by more than our limit of 8%.", "ε∞ is 4.80 and ε₀ is too large to be sure of, and 1/ε∞ − 1/ε₀, as a mean over directions, is 0.162. The longitudinal polar modes that screen most lie between 2 and 32 meV. One mean stands for them only roughly. Of all this, only ε∞ counts as a value.", "Electrons, at a point near k = (0, 0, 0.49): the conductivity mass is 1.3, and α uses ⟨√m⟩² = 2.3. Summed over the polar modes, α is 12.08, and with a mean phonon of 7 meV the length √(ħ/2mω) is 15.5 Å. The polaron is bound by 129 meV, and its mass is 910. With the band's anisotropy, the coupling is taken to add to the polaron's mass as α = 14.49 would in a round band. By direction and band, the masses run from about 0.84 to 53 or more, so one mass stands for them only roughly. The polaron's binding and mass are unsure, since so strongly coupled a carrier may well trap itself and hop, which a large polaron's model doesn't describe. Another valley at a point near k = (0.47, 1, 0), 0.08 eV further from the gap, is left out. None of these numbers for the electrons counts as a value, since they rest on that soft vibration.", "Holes, at the zone-boundary point k = (0, 1, 0): the conductivity mass is 1.4, and α uses ⟨√m⟩² = 1.6. Summed over the polar modes, α is 10.35, and with a mean phonon of 7 meV the length √(ħ/2mω) is 18.6 Å. The polaron is bound by 96.0 meV, and its mass is 910. With the band's anisotropy, the coupling is taken to add to the polaron's mass as α = 14.43 would in a round band. By direction and band, the masses run from about 0.64 to 3.2 or more, so one mass stands for them only roughly. The polaron's binding and mass are unsure, since so strongly coupled a carrier may well trap itself and hop, which a large polaron's model doesn't describe. None of these numbers for the holes counts as a value, since they rest on that soft vibration, and since in r²SCAN another valley at the zone-boundary point k = (0, 0.5, 0.5), or a flat stretch of the band, lies within 0.05 eV of their edge, and the model leaves that out.", "The lowest vibration at Γ, at 8 cm⁻¹, is too near zero to tell whether the crystal would distort.", "In this method a strain lowers the structure's energy, so it is mechanically unstable, and these values are for it undistorted.", "The remaining notes are on the crystal's structure and ground state.", "The crystal's relaxation moved far from the starting structure."]}, "run_times": {"this_property": ["r²SCAN DFPT Γ-point phonons, permittivity and Born charges with their ground state (16 atoms, 48 k-points, further k-points of its own for the field's response): 3.7 min on 4 vCPUs (Intel Xeon 6975P-C).", "r²SCAN DFPT Γ-point phonons with their ground state (16 atoms, 162 k-points): 7 s on one H100 GPU.", "r²SCAN single point with band energies, 2 runs (16 atoms, 24 k-points): 19 s (bands at 56 k-points) and 28 s (bands at 105 k-points) on 16 vCPUs (AMD EPYC).", "r²SCAN single point with band energies, 5 runs (16 atoms, 24 k-points): from 19 s (bands at 6 k-points) to 26 s (bands at 17 k-points) on 4 vCPUs (AMD EPYC), summing to 1.9 min.", "Together these used 35 vCPU-minutes and 7 s of an H100."]}}